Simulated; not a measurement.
{"formula": "Sc3Al3C2O5", "space_group": "P6_3/mmc", "property": "Bader charges", "method": {"name": "r²SCAN, with Bader's analysis of the density", "program": "our DFT code", "known_error": "In our tests on over 100 crystals, our DFT code's and VASP's mean charges of an element differed by 0.01 e in the median, and by about 0.3 e at most, in perchlorates, where our DFT code's match a calculation with all the electrons."}, "notes": ["Sites are numbered by element in the order of the structure's list, and are given only where an element's atoms differ by 0.05 e or more.", "A Bader charge is not an oxidation state: in a salt it's usually smaller, and in an alloy it also counts how the atoms share the space.", "Our own script averages the atoms' charges, and gives any maximum of the density on a bond between two like atoms of a non-metal or metalloid to those atoms."], "values": {"mean_charges_e": {"Sc": 2.01, "Al": 2.46, "C": -2.81, "O": -1.56}, "charges_of_unlike_sites_e": {"Sc1": 1.78, "Sc2": 2.12, "Al1": 2.58, "Al2": 2.4, "O1": -1.71, "O2": -1.5, "O3": -1.54}, "mean_basin_volumes_Å3": {"Sc": 8.6, "Al": 3.9, "C": 19.3, "O": 13.7}}, "structure": {"cell": {"a": 3.253, "c": 31.527}, "sites": [["Sc", "2a", 0, 0, 0], ["Sc", "4f", "1/3", "2/3", 0.1596], ["Al", "2b", 0, 0, 0.25], ["Al", "4f", "1/3", "2/3", 0.5692], ["C", "4f", "1/3", "2/3", 0.0464], ["O", "2c", "1/3", "2/3", 0.25], ["O", "4e", 0, 0, 0.1912], ["O", "4f", "1/3", "2/3", 0.6277]], "relaxed_in": "r²SCAN", "starting_structure": "a calculated one from the Materials Project"}, "ground_state": {"method": "r²SCAN", "program": "our DFT code", "energy_above_hull_meV_per_atom": 20, "magnetic_order": "none"}, "notes_on_the_results": {"notes": ["The remaining notes are on the crystal's structure and ground state.", "At its size, the gap in r²SCAN is typically 20 to 40% too narrow, by our tests, and can be under half the real one."]}, "run_times": {"this_property": ["Our DFT code, r²SCAN single point with Bader charges (26 atoms, 288 k-points): 15 s on 16 vCPUs (AMD EPYC)."]}}